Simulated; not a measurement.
{"formula": "BaMg(CO3)2", "space_group": "R-3c", "property": "relaxed structure and formation energy", "method": {"name": "r²SCAN", "program": "dft", "known_error": "On oxides and halides in our tests, it missed measured formation enthalpies by 0.07 eV per atom and volumes by 1% on average. Its competing phases and elements may have used any of our builds. Put on one zero, their energies agreed within 0.13 meV per atom in nine of ten, but about one magnetic run in fifty ended in another state."}, "notes": ["A learned potential took the relaxation's first steps, and DFT finished it. No distortion of lower symmetry was looked for, except any that an order of spins or orbitals brings, so the crystal may be unstable against one.", "The hull is built from a list of measured and predicted phases of these elements, in the same method. Most of those were relaxed by a learned potential and then loosely by DFT, which in a few left the potential's cell as it was.", "The formation energy is relative to bcc Ba, hcp Mg, graphite and O₂ molecules.", "The gap in r²SCAN is typically 20 to 30% too narrow, by our tests."], "values": {"formation_energy_eV_per_atom": -2.33, "energy_above_hull_meV_per_atom": 1, "cohesive_energy_eV_per_atom": 5.93, "band_gap_eV": 4.98, "gap_is_direct": true, "least_direct_gap_eV": 4.98, "density_g_per_cm3": 3.83, "volume_Å3_per_atom": 12.2, "magnetic_order": "none", "dimensions_of_bonding": 3, "is_polar": false, "nearest_neighbours_Å": {"C–O": 1.28, "Mg–O": 2.06, "Ba–O": 2.79}, "neighbours": {"Ba": "12 O (6 at 2.79 and 6 at 3.12 Å)", "Mg": "6 O at 2.06 Å [MgO₆ octahedron]", "C": "3 O at 1.28 Å", "O": "1 C at 1.28 Å, 1 Mg at 2.06 Å and 2 Ba at 2.79 and 3.12 Å"}, "shortest_distances_of_other_pairs_Å": {"Ba–C": 3.3}, "lowest_mixture_of_other_formulas": [{"formula": "BaCO3", "space_group": "Pnma", "share_of_atoms": 0.5, "formation_energy_eV_per_atom": -2.45, "structure_is_from": "the Materials Project"}, {"formula": "MgCO3", "space_group": "R-3c", "share_of_atoms": 0.5, "formation_energy_eV_per_atom": -2.211, "structure_is_from": "the Materials Project"}], "energy_above_that_mixture_meV_per_atom": 1}, "measured": ["The measured bulk modulus is 66.2 GPa, at 298 K, by x-ray diffraction under pressure, on a single crystal (Pippinger et al., Physics and Chemistry of Minerals, 2014).", "Measured on BaMg(CO3)2 (norsethite): density 3.84 g/cm³ (calculated from X-ray cell).", "Measured on BaMg(CO3)2 (norsethite, R32): density 3.838 g/cm³ (298 K, X-ray).", "Measured on BaMg(CO3)2 (norsethite, R32): density 3.838 g/cm³ (powder, X-ray density).", "Measured: formation enthalpy -2351 kJ/mol (298.15 K, temperature dependence of the solubility product).", "Measured: formation enthalpy -2351 kJ/mol, or -2.437 eV/atom (298.15 K, temperature dependence of the solubility product).", "Measured on BaMgC2O6 (R32): volume 12.19 Å³/atom (diffraction).", "Measured on BaMgC2O6 (R32): volume 12.21 Å³/atom (diffraction)."], "structure": {"cell": {"a": 5.025, "c": 33.491}, "sites": [["Ba", "6a", 0, 0, 0.25], ["Mg", "6b", 0, 0, 0], ["C", "12c", 0, 0, 0.1306], ["O", "36f", 0.0418, 0.482, 0.2962]], "relaxed_in": "r²SCAN", "before_relaxation": {"source": "a calculated one from the Materials Project", "space_group": "R-3c", "cell": {"a": 5.094, "c": 33.62}, "sites": [["Ba", "6a", 0, 0, 0.25], ["Mg", "6b", 0, 0, 0], ["C", "12c", 0, 0, 0.13], ["O", "36f", 0.041, 0.4914, 0.2956]]}}, "notes_on_the_results": {"notes": ["Through its 12 O, Ba shares edges with 6 Ba, 6 Mg and 6 C. Through its 6 O, Mg shares edges with 6 Ba, and corners with 6 C. Through its 3 O, C shares edges with 3 Ba, and corners with 3 Mg.", "Another structure of this formula, one from the Materials Project in space group C2/c, is level with the crystal, and has nearly the same volume.", "The relaxed crystal is itself among the listed phases, one from the Materials Project, and the Materials Project or the COD lists a sample in its space group.", "No moments survive from a start with parallel spins.", "The band gap is direct, at Γ."]}, "run_times": {"relaxation_and_ground_state": ["r²SCAN single point, 2 runs (20 atoms): 11 s (49 k-points, spin-polarised) and 14 s (200 k-points) on 4 vCPUs (AMD EPYC).", "r²SCAN relaxation (20 atoms, 49 k-points, 8 steps): 17 s on 4 vCPUs (AMD EPYC).", "r²SCAN single point with band energies, 2 runs (20 atoms, 49 k-points): 8 s (bands at 3 k-points) and 17 s (bands at 35 k-points) on 4 vCPUs.", "Together these used 4.5 vCPU-minutes."]}}